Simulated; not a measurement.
{"formula": "Fe5Ni4Cu", "space_group": "P-1", "property": "plasma frequency and Fermi velocity", "method": {"name": "r²SCAN", "program": "The DFT code and BoltzTraP2 26.3.1", "known_error": "In our tests on 28 metals, its plasma frequencies missed the measured ones by 13% in the median and were mostly too high, most of all in the magnets Fe and FeSn, at 1.7 and 2.6 times the measured."}, "notes": ["BoltzTraP2 interpolated the bands from 15458 irreducible k-points. The sums over the Fermi surface are at 300 K, without spin–orbit coupling. The plasma frequency is Drude's, unscreened. All electrons are taken to have one mean free path λ, which isn't calculated. Correlations that make electrons heavier are left out.", "These are the figures of the magnetic order that is given, and can change much with that order.", "The remaining notes are on the crystal's structure and ground state.", "r²SCAN puts the magnetic metals Cr, Fe and Co too low in energy beside many of their compounds, so one that has been made can seem unstable, most of all where that element is among its competing phases.", "r²SCAN can give a metal moments that are too large, or that the real one lacks, and can choose the wrong order."], "structure": {"cell": {"a": 4.307, "b": 5.054, "c": 5.684, "alpha": 75.97, "beta": 75.12, "gamma": 75.05}, "sites": [["Fe", "1a", 0, 0, 0], ["Fe", "2i", 0.1987, 0.3103, 0.6023], ["Fe", "2i", 0.3962, 0.1021, 0.2037], ["Ni", "2i", 0.2, 0.8054, 0.5956], ["Ni", "2i", 0.4047, 0.5975, 0.1982], ["Cu", "1c", 0, 0.5, 0]], "relaxed_in": "r²SCAN", "starting_structure": "a calculated one from the Alexandria database"}, "values": {"plasma_frequency_eV": 5.78, "rms_fermi_velocity_1e5_m_per_s": 4.85, "resistivity_times_mean_free_path_1e-16_ohm_m2": 11.2, "lowest_plasma_frequency_eV": 5.57, "highest_plasma_frequency_eV": 5.93, "resistivity_times_mean_free_path_along_best_axis_1e-16_ohm_m2": 10.5, "resistivity_times_mean_free_path_along_worst_axis_1e-16_ohm_m2": 11.7, "spin_polarisation_of_current_percent": 86}, "ground_state": {"method": "r²SCAN", "program": "dft", "energy_above_hull_meV_per_atom": 68, "magnetic_order": "ferromagnetic"}, "notes_on_the_results": {"notes": ["The plasma frequency is 5.93 eV at 21° from [1−10], 5.84 at 4° from [110] and 5.57 at 16° from the normal to the ab plane, with a root mean square of 5.78.", "The resistivity times λ is 10.5 × 10⁻¹⁶ Ω m² at 18° from [1−10], 11.5 at 12° from [11−1] and 11.7 at 8° from [011], with a harmonic mean of 11.2.", "The mean plasma frequency is 5.57 eV for the majority spin and 1.55 eV for the minority spin, which add in squares. In these sums the two spins have 0.13 and 0.48 states per eV and atom, with root-mean-square velocities of 10.1 and 1.46 × 10⁵ m/s. With one relaxation time, the current's spin polarisation is 86%, in favour of the majority spin."]}, "run_times": {"this_property": ["r²SCAN single point with band energies, 77 runs (10 atoms, 800 k-points, spin-polarised): from 54 s to 2.5 min (both of those: bands at 368 k-points) on 16 vCPUs (Intel Xeon), summing to 1.8 h.", "BoltzTraP2, band interpolation and Boltzmann transport, 3 runs (10 atoms): from 28 s (15 bands, 309 irreducible k-points) to 65 s (16 bands, 2,468 irreducible k-points) on 4 vCPUs (AMD EPYC), summing to 2.1 min.", "BoltzTraP2, band interpolation and Boltzmann transport, 2 runs (10 atoms, 16 bands): 2.2 min (7,131 irreducible k-points) and 14 min (15,458 irreducible k-points) on 32 vCPUs.", "Together these used 38 vCPU-hours."]}}